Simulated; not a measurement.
{"formula": "La2SbN", "space_group": "Pnma", "property": "electric field gradients and quadrupole couplings", "method": {"name": "r²SCAN+rVV10", "program": "dft", "known_error": "In our tests on 74 crystals, 83 quadrupole couplings of various elements lay typically 10% from the measured ones, and within 25% four times in five, though small ones can be far off."}, "notes": ["The gradients are for atoms at rest. Vzz is the tensor's principal value of largest size. A coupling is the size of eQVzz/h, for the isotope's tabulated quadrupole moment Q (Stone, IAEA, INDC(NDS)-0833, 2021). A site's number counts its element's sites in the structure's order.", "Spin–orbit coupling is left out, which can move the gradients at and beside Sb. In our tests it moved some heavy elements' by next to nothing, and Bi's in Bi₂Se₃ by over half."], "caution": "Some of these results are doubtful; see the notes after them.", "values": {"sites": {"La1": {"Vzz_1e21_V_per_m2": 5.23, "asymmetry": 0.73, "isotope": "139La", "quadrupole_coupling_size_MHz": 26.0, "highest_NQR_line_MHz": 5.27}, "La2": {"Vzz_1e21_V_per_m2": -13.1, "asymmetry": 0.96, "isotope": "139La", "quadrupole_coupling_size_MHz": 65.2, "highest_NQR_line_MHz": 12.6}, "Sb": {"Vzz_1e21_V_per_m2": 8.57, "asymmetry": 0.31, "Vzz_axis": "at 74° to its shortest bond (to La)", "isotope": "121Sb", "quadrupole_coupling_size_MHz": 112, "highest_NQR_line_MHz": 33.1}, "N": {"Vzz_1e21_V_per_m2": -1.87, "asymmetry": 0.83, "isotope": "14N", "quadrupole_coupling_size_MHz": 0.926, "highest_NQR_line_MHz": 0.886}}}, "structure": {"cell": {"a": 7.602, "b": 4.402, "c": 13.118}, "sites": [["La", "4c", 0.0946, 0.25, 0.2372], ["La", "4c", 0.1808, 0.25, 0.9614], ["Sb", "4c", 0.126, 0.25, 0.6384], ["N", "4c", 0.4468, 0.25, 0.4099]], "relaxed_in": "r²SCAN+rVV10", "starting_structure": "a calculated one from the Alexandria database"}, "ground_state": {"method": "r²SCAN+rVV10", "program": "dft", "energy_above_hull_meV_per_atom": 53, "magnetic_order": "none"}, "notes_on_the_results": {"notes": ["By Löwdin's projections, Sb's p orbital along the axis of Vzz holds 1.32 electrons, and the two across it 1.32 each on average. These counts move charge from anions to cations, so they compare only between sites with like neighbours, and to about 0.03 electron. In our tests an imbalance of under 0.2 electron followed the gradient poorly.", "Where the asymmetry is near 1, Vzz's sign and axis say little.", "The remaining notes are on the crystal's structure and ground state.", "The crystal lies 53 meV per atom above another structure of this formula, one built by analogy with a form of La₂BiN, in space group P4/nmm.", "In r²SCAN+rVV10, a gap as narrow as this crystal's is often half the real one, or less."]}, "run_times": {"this_property": ["r²SCAN+rVV10 single point with electric field gradients (16 atoms, 135 k-points): 13 s on 16 vCPUs (AMD EPYC).", "r²SCAN+rVV10 single point (16 atoms, 135 k-points): 18 s on 16 vCPUs (AMD EPYC).", "Together these used 8.3 vCPU-minutes."]}}